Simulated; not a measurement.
{"material": "amorphous Al₅₅Zr₂₈Hf₁₇ oxynitride with 37% N", "family": "amorphous high-κ oxides", "design": {"base": "Al", "second": "Zr", "second_percent": 28, "third": "Hf", "third_percent": 17, "fourth": null, "fourth_percent": 0, "nitrogen": 37}, "nominal_atomic_percent": {"Al": 22.4, "Hf": 6.92, "N": 21.93, "O": 37.35, "Zr": 11.4}, "method": "The learned potential PET-MAD-S 1.6 cooled 6 melts of about 101 atoms (starting temperature 3900 to 4300 K) at 85 to 94 K/ps, with its pressure corrected to DFT's, to 45% of their starting temperature, and then to 300 K in a few ps. r²SCAN+rVV10 then relaxed each glass's atoms and volume at 0 K. Springs kept the hot anions from pairing. So fast a quench leaves more disorder than a real glass has, and the composition may really crystallise or unmix. VASP then calculated the cells in r²SCAN+rVV10 at one k-point, without spin. A cell counts as relaxed if no force is over 0.15 eV/Å. A learned potential proposes how the ions follow a strain or a field, and directions in which it slides are pinned. That can leave one cell's modulus a fifth too high. The moduli are Voigt's averages, an upper bound. Neighbours are counted within 1.32 times the cation's usual distance to its three nearest anions, and their means are over the cations. The mean bond length averages each kind of bond's median. The formation energy is from the elements' crystals and molecules, whose runs had their own cutoff and k-meshes, with no correction. The electrons' responses are plain r²SCAN's. The spectrum is of independent electrons on a finer mesh, with the empty bands raised by HSE06's shift. Tauc's line is fitted where α is 30,000 to 200,000 per cm, and no gap is given where it ends well below the cells' lowest transitions. The index is at 633 nm, from ε∞ in a finite field, with that spectrum's dispersion.", "check_against_measurements": {"summary": "Against measurements on dense films and bulk glasses of oxides and oxynitrides, this method's mean error, and its root-mean-square error in a change, were: density 1% low and 5% (45 cases); Young's modulus 18% low and 21% (29 cases); index 1% high and 3% (34 cases); dielectric constant κ 3% low and 37% (76 cases); Tauc gap 13% low and 23% (31 cases, and 1 with no value). Over amorphous materials of all sorts, they were 1% high and 2% for 50 bond lengths, and 1% high and 13% for 53 coordination numbers. No formation energy or thermal conductivity was compared.", "properties": {"density": {"bar": "met", "least_change_taken_as_resolved": "12%"}, "Young's modulus": {"bar": "missed, with an error in a change of 21% (23% among films), against a bar of 11% and 64% for predicting no change", "least_change_taken_as_resolved": "26%"}, "refractive index": {"bar": "missed, with an error in a change of 4.1% among films, against a bar of 3.5% and 19% for predicting no change", "least_change_taken_as_resolved": "7%"}, "dielectric constant κ": {"bar": "missed, with an error in a change of 37% (45% among films), against a bar of 15% and 90% for predicting no change", "least_change_taken_as_resolved": "57%"}, "Tauc gap": {"bar": "missed, with an error in a change of 23%, against a bar of 9% and 39% for predicting no change", "least_change_taken_as_resolved": "26%"}, "mean bond length": {"bar": "missed, with an error in a change of 2.7% among films, against a bar of 2% and 22% for predicting no change", "least_change_taken_as_resolved": "4%"}, "mean coordination number": {"bar": "missed, with an error in a change of 13% (15% among films), against a bar of 10% and 69% for predicting no change", "least_change_taken_as_resolved": "17%"}}}, "density_g_per_cm3": {"mean": 5.256, "standard_error": 0.045, "cells": 6}, "youngs_modulus_gpa": {"mean": 169.182, "standard_error": 4.503, "cells": 6}, "refractive_index": {"mean": 2.155, "standard_error": 0.013, "cells": 4}, "static_dielectric_constant": {"mean": 16.864, "standard_error": 1.032, "cells": 4}, "tauc_gap_ev": {"mean": 3.736, "standard_error": 0.174, "cells": 4}, "mean_coordination": {"mean": 5.065, "standard_error": 0.071, "cells": 6}, "mean_bond_length_angstrom": {"mean": 2.006, "standard_error": 0.009, "cells": 6}, "formation_energy_ev_per_atom": {"mean": -2.659, "standard_error": 0.009, "cells": 6}, "reuss_lower_bound_on_youngs_modulus_gpa": 160.663, "neighbours": {"Al": {"N": {"number": 1.659, "median_distance_angstrom": 1.878}, "O": {"number": 2.644, "median_distance_angstrom": 1.805}}, "Hf": {"N": {"number": 2.643, "median_distance_angstrom": 2.137}, "O": {"number": 3.214, "median_distance_angstrom": 2.131}}, "N": {"Al": {"number": 1.684, "median_distance_angstrom": 1.878}, "Hf": {"number": 0.835, "median_distance_angstrom": 2.137}, "Zr": {"number": 1.391, "median_distance_angstrom": 2.183}}, "O": {"Al": {"number": 1.587, "median_distance_angstrom": 1.805}, "Hf": {"number": 0.6, "median_distance_angstrom": 2.131}, "Zr": {"number": 1.04, "median_distance_angstrom": 2.161}}, "Zr": {"N": {"number": 2.681, "median_distance_angstrom": 2.183}, "O": {"number": 3.391, "median_distance_angstrom": 2.161}}}, "spectrum": {"note": "Near and below the gap it includes the defect states that so fast a quench leaves.", "photon_energy_ev": [2.7, 3.2, 3.7, 4.2, 4.7, 5.2, 5.7, 6.2, 6.7], "epsilon_2": [0.0, 0.0, 0.034, 0.317, 1.094, 1.928, 3.035, 3.655, 4.187]}, "notes_on_the_results": {"remarks": ["HSE06's highest filled and lowest empty levels at Γ, which may be a defect's, lie 3.45, 3.36, 3.95, 3.55 eV apart in the cells. It puts the six levels on each side of the gap 0.89 eV further apart, on average, than r²SCAN does.", "Tauc's line is fitted to the cells' mean r²SCAN spectrum of independent electrons, raised by that much, where α is 30,000 to 200,000 cm⁻¹. α first reaches 10,000 cm⁻¹ at 3.90 eV and 100,000 cm⁻¹ at 4.70 eV.", "The cells' own indices are 2.165, 2.181, 2.120, 2.152, and those cells' mean density is 5.221 g/cm³."]}, "run_times": ["melt and quench on the learned potential PET-MAD-S 1.6 (with VASP's single points, to correct its pressure), 6 runs (98 to 103 atoms): 5,590 to 6,085 s each on 4 vCPUs (AMD EPYC).", "r²SCAN+rVV10 relaxation in VASP, 6 runs (98 to 103 atoms): 225 to 443 s each on 16 vCPUs (AMD EPYC, Intel Xeon).", "r²SCAN response to a field in VASP, 4 runs (98 to 103 atoms): 1,188 to 1,654 s each on 16 vCPUs (AMD EPYC).", "r²SCAN+rVV10 force constants in VASP, 4 runs (98 to 103 atoms): 454 to 586 s each on 16 vCPUs (AMD EPYC, Intel Xeon).", "r²SCAN+rVV10 elastic constants in VASP, 6 runs (98 to 103 atoms): 639 to 1,092 s each on 16 vCPUs (AMD EPYC, Intel Xeon).", "HSE06 levels in VASP, 4 runs (98 to 103 atoms): 170 to 267 s each on 16 vCPUs (AMD EPYC, Intel Xeon).", "r²SCAN optical spectrum in VASP, 4 runs (98 to 103 atoms): 413 to 584 s each on 16 vCPUs (AMD EPYC, Intel Xeon)."]}